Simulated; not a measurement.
{"formula": "Zr3AlO", "space_group": "Cmcm", "property": "electric field gradients and quadrupole couplings", "method": {"name": "r²SCAN", "program": "dft", "known_error": "In our tests on 74 crystals, 83 quadrupole couplings of various elements lay typically 10% from the measured ones, and within 25% four times in five, though small ones can be far off."}, "notes": ["The gradients are for atoms at rest. Vzz is the tensor's principal value of largest size. A coupling is the size of eQVzz/h, for the isotope's tabulated quadrupole moment Q (Stone, IAEA, INDC(NDS)-0833, 2021). A site's number counts its element's sites in the structure's order."], "caution": "Some of these results are doubtful; see the notes after them.", "values": {"sites": {"Zr1": {"Vzz_1e21_V_per_m2": -10.8, "asymmetry": 0.24, "isotope": "91Zr", "quadrupole_coupling_size_MHz": 45.9, "highest_NQR_line_MHz": 13.6}, "Zr2": {"Vzz_1e21_V_per_m2": 2.97, "asymmetry": 0.75, "isotope": "91Zr", "quadrupole_coupling_size_MHz": 12.6, "highest_NQR_line_MHz": 3.48}, "Al": {"Vzz_1e21_V_per_m2": 2.35, "asymmetry": 0.66, "Vzz_axis": "along a", "isotope": "27Al", "quadrupole_coupling_size_MHz": 8.33, "highest_NQR_line_MHz": 2.33}, "O": {"Vzz_1e21_V_per_m2": 1.4, "asymmetry": 0.83, "isotope": "17O", "quadrupole_coupling_size_MHz": 0.867, "highest_NQR_line_MHz": 0.236}}}, "structure": {"cell": {"a": 3.388, "b": 11.424, "c": 8.91}, "sites": [["Zr", "4c", 0, 0.0462, 0.25], ["Zr", "8f", 0, 0.3673, 0.046], ["Al", "4c", 0, 0.7447, 0.25], ["O", "4a", 0, 0, 0]], "relaxed_in": "r²SCAN", "starting_structure": "a calculated one from the Alexandria database"}, "ground_state": {"method": "r²SCAN", "program": "dft", "energy_above_hull_meV_per_atom": 3, "magnetic_order": "none"}, "notes_on_the_results": {"notes": ["By Löwdin's projections, Al's p orbital along the axis of Vzz holds 0.74 electrons, and the two across it 0.92 each on average. These counts move charge from anions to cations, so they compare only between sites with like neighbours, and to about 0.03 electron. In our tests an imbalance of under 0.2 electron followed the gradient poorly.", "At Zr1, Zr2 and O, a coarser mesh of k-points may change the gradient by up to a quarter, or by 0.04 × 10²¹ V/m² where it is small.", "Where the asymmetry is near 1, Vzz's sign and axis say little."]}, "run_times": {"this_property": ["r²SCAN single point with electric field gradients, 2 runs (10 atoms): 10 s (1,176 k-points) and 15 s (2,304 k-points) on 16 vCPUs (AMD EPYC).", "r²SCAN single point (10 atoms, 576 k-points): 18 s on 4 vCPUs (AMD EPYC).", "Together these used 7.9 vCPU-minutes."]}}